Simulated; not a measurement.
{"formula": "C16H19OP", "space_group": "Pc", "property": "orbital make-up of the electronic states", "method": {"name": "r²SCAN+rVV10, with Löwdin's projections of the states", "program": "our DFT code", "known_error": "In our tests on 61 crystals, our DFT code and VASP agreed within 0.05 eV on a centre and 1 point on a share nine times in ten, but another choice of orbitals often changes a share by 10 to 60% of itself, and typically moves a centre by 0.1 eV, or by 0.3 for an early metal's d and 0.7 for a metal's p."}, "notes": ["Our DFT code projects the states on free atoms' orbitals, made orthogonal by Löwdin's method, and our own script averages over energy, so counts and shares are approximate.", "A shell's centre is the mean energy of the middle 80% of its filled states, over all its element's atoms, and its marks are the means around their 10% and 90% points. Its count includes its share of the bonds, so a formally empty shell has one too.", "What a shell has below the lowest energy that is counted, as in the 2s bands of N, O and F, is left out, so its count can be short.", "Energies are from the valence-band top, and states are counted down to −12 eV. A shell may have gaps between its marks, so its centre is a mean and needn't be a level. Weight in a distant band can pull a mark far out, and the centre too.", "The shares of the highest filled and the lowest empty state are means over any states that are degenerate with them. Those within 0.3 eV can differ, since a flatter band nearby can outweigh that state.", "The rest of the states lies in shells that aren't named, such as most elements' outer s, or in no orbital, as between the atoms.", "The remaining notes are on the crystal's structure and ground state.", "In a crystal of molecules, the gap in r²SCAN+rVV10 was typically 35 to 45% narrower than by G₀W₀ in our tests."], "values": {"filled_shells": {"C 2p": {"electrons_per_atom": 3.0, "centre_eV": -3.67, "lower_mark_eV": -8.3, "upper_mark_eV": -0.4}, "H 1s": {"electrons_per_atom": 0.7, "centre_eV": -4.47, "lower_mark_eV": -9.0, "upper_mark_eV": -1.6}, "P 3p": {"electrons_per_atom": 1.8, "centre_eV": -4.4, "lower_mark_eV": -8.9, "upper_mark_eV": -2.0}, "O 2p": {"electrons_per_atom": 5.0, "centre_eV": -1.46, "lower_mark_eV": -4.2, "upper_mark_eV": -0.2}}, "shares_within_0.3_eV_of_the_valence_band_top_percent": {"C 2p": 76, "O 2p": 20, "H 1s": 2, "the rest": 2}, "shares_within_0.3_eV_of_the_conduction_band_bottom_percent": {"C 2p": 86, "P 3p": 3, "H 1s": 1, "O 2p": 1, "the rest": 9}, "shares_of_the_highest_filled_state_percent": {"C 2p": 86, "O 2p": 13, "the rest": 1}, "shares_of_the_lowest_empty_state_percent": {"C 2p": 84, "P 3p": 4, "H 1s": 1, "O 2p": 1, "the rest": 10}}, "structure": {"cell": {"a": 7.93, "b": 5.897, "c": 15.984, "beta": 116.26}, "sites": [["C", "2a", 0, 0.004, 0], ["C", "2a", 0.0226, 0.4172, 0.7331], ["C", "2a", 0.0463, 0.3267, 0.233], ["C", "2a", 0.0991, 0.3875, 0.9946], ["C", "2a", 0.1742, 0.0425, 0.5737], ["C", "2a", 0.2716, 0.3436, 0.0701], ["C", "2a", 0.3116, 0.126, 0.1086], ["C", "2a", 0.459, 0.0219, 0.4338], ["C", "2a", 0.4717, 0.03, 0.8521], ["C", "2a", 0.5123, 0.2356, 0.474], ["C", "2a", 0.533, 0.1331, 0.3084], ["C", "2a", 0.5727, 0.3989, 0.4304], ["C", "2a", 0.5807, 0.3499, 0.347], ["C", "2a", 0.7051, 0.2283, 0.1847], ["C", "2a", 0.9085, 0.1944, 0.2574], ["C", "2a", 0.9638, 0.2178, 0.959], ["H", "2a", 0.0304, 0.2707, 0.1646], ["H", "2a", 0.0399, 0.3583, 0.8013], ["H", "2a", 0.0713, 0.4456, 0.4629], ["H", "2a", 0.128, 0.3308, 0.7181], ["H", "2a", 0.1891, 0.2816, 0.2831], ["H", "2a", 0.2055, 0.2104, 0.6042], ["H", "2a", 0.3745, 0.4785, 0.0984], ["H", "2a", 0.4072, 0.1043, 0.9661], ["H", "2a", 0.4336, 0.1973, 0.8214], ["H", "2a", 0.5087, 0.2725, 0.5397], ["H", "2a", 0.6149, 0.4349, 0.9618], ["H", "2a", 0.6229, 0.4802, 0.312], ["H", "2a", 0.6618, 0.4053, 0.183], ["H", "2a", 0.6913, 0.187, 0.115], ["H", "2a", 0.831, 0.2504, 0.8988], ["H", "2a", 0.8843, 0.3605, 0.6814], ["H", "2a", 0.9235, 0.2476, 0.326], ["H", "2a", 0.8929, 0.1267, 0.4738], ["H", "2a", 0.9434, 0.014, 0.2631], ["P", "2a", 0.5381, 0.0484, 0.201], ["O", "2a", 0.5718, 0.2014, 0.7007]], "relaxed_in": "r²SCAN+rVV10", "starting_structure": "a measured one from the Crystallography Open Database"}, "ground_state": {"method": "r²SCAN+rVV10", "program": "our DFT code", "energy_above_hull_meV_per_atom": 111, "magnetic_order": "none"}, "notes_on_the_results": {"notes": ["The remaining notes are on the crystal's structure and ground state.", "Its volume ends 5% smaller than in the measured structure from which it began. The calculation leaves out thermal and zero-point expansion."]}, "run_times": {"this_property": ["Our DFT code, r²SCAN+rVV10 single point with density of states (74 atoms, 60 k-points, 280-point k-mesh for the density of states): 3.5 min on 16 vCPUs (AMD EPYC)."]}}